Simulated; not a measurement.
{"formula": "Fr2KYbCl6", "space_group": "Fm-3m", "property": "magnetic ordering temperature, exchange couplings and magnons", "method": {"name": "r²SCAN+rVV10 fit to collinear orders' energies, with a classical Monte Carlo", "program": "The DFT code and UppASD 6.0.2", "known_error": "Our tests had too few crystals with such spins to give its error."}, "notes": ["These values belong to the calculated collinear order, which may well not be the real one, and another order would have others.", "The couplings are from the energies of collinear orders, with the relaxed crystal held. 8 runs were made, in cells of up to 40 atoms. The k-meshes have 16 to 36 points. The order's distortion, which is averaged out of the structure, is left out of these runs too. It lowers the calculated order, so the model can understate that order's stability and its ordering temperature.", "The Curie–Weiss temperature is much rougher than an ordering temperature, and can have the wrong sign where couplings compete.", "With the same couplings, quantum spins S would have mean-field and Curie–Weiss temperatures (S + 1)/S times as large as these classical ones.", "The remaining notes are on the crystal's structure and ground state.", "Nearly all the compounds of Fr from which the hull is built are copies of like elements' compounds, so a missing competing phase is likelier than usual.", "r²SCAN binds trivalent Yb too weakly, by about 0.6 eV for each Yb atom beyond its usual error, and divalent YbCl₂ by 0.4, in our tests against measurement. It also puts Yb's filled 4f levels too high, which narrows the gap of a compound of divalent Yb or closes it.", "Beside the open 4f shell of trivalent Ce, Eu or Yb, the gap in r²SCAN+rVV10 usually opens at the 4f levels, and was 4 to 8 times too narrow in our tests on five oxides.", "With spin–orbit coupling a gap in r²SCAN+rVV10 is usually too narrow, so it needn't be nearer the real one than the gap without.", "r²SCAN+rVV10 can choose the wrong magnetic order, or give one to a crystal that really has none."], "caution": "Some of these results are doubtful; see the notes after them.", "values": {"curie_temperature_K": null}, "structure": {"cell": {"a": 11.031}, "sites": [["Fr", "8c", 0.25, 0.25, 0.25], ["K", "4a", 0, 0, 0], ["Yb", "4b", 0.5, 0.5, 0.5], ["Cl", "24e", 0.2663, 0, 0]], "relaxed_in": "r²SCAN+rVV10", "starting_structure": "a guess, made by putting other elements into another crystal's structure, with its cell estimated from like compounds, by learned potentials and a fit to DFT's volumes"}, "ground_state": {"method": "r²SCAN+rVV10", "program": "dft", "energy_above_hull_meV_per_atom": 0, "magnetic_order": "ferromagnetic", "kind_of_order_is_decided_in_this_method": false}, "notes_on_the_results": {"notes": ["The fit is too poor for any of the figures below to be given as a value. Such a misfit comes from couplings of more than two spins, from orbitals that are filled differently in different orders, or from longer couplings than could be fitted.", "They are fitted to E = −Σ J e·e over pairs of unit vectors, so a positive J favours parallel spins. There is 1 coupling, out to 7.8 Å, which takes in those of longer bonds. The fit misses the energies by 49 meV per spin, where those energies span 130 meV per spin. The spins are Yb 1.0 μB, by the orders' net moments. Spin–orbit coupling is left out, and the functional describes the f moments of Yb badly, so what follows may be far from the truth.", "The chief couplings in meV, each with the first atom's number of such neighbours: Yb–Yb +7.94 (12 at 7.80 Å).", "All of one atom's couplings add up to: Yb +95.3 meV.", "In the model this order is stable against every small turn, so no spiral, canting or other order lies lower.", "In a classical Monte Carlo (UppASD) it orders at 295 K, against 369 K in mean field. The Curie–Weiss temperature is +369 K for these classical spins.", "Magnons, by UppASD's linear spin-wave theory without anisotropy: their band is 254 meV wide, and the stiffness D of ħω = Dq² is 1930 meV Å². That is an exchange stiffness A of 2.3 pJ/m.", "The remaining notes are on the crystal's structure and ground state.", "The magnetic order is undecided, since the lowest states are too close to rank with confidence. The spins lie 7.8 Å or more apart and hardly couple, so they would be paramagnetic at all but the lowest temperatures.", "A distortion to a lower symmetry strains the crystal by up to 0.4% and shifts atoms by up to 0.01 Å, which is averaged out in the structure that is given."]}, "run_times": {"this_property": ["r²SCAN+rVV10 single point, 8 runs (spin-polarised): from 47 s (20 atoms, 36 k-points) to 25 min (40 atoms, 16 k-points) on 16 vCPUs (Intel Xeon), summing to 39 min.", "UppASD, classical Heisenberg Monte Carlo temperature scan with the model's ground state and spin waves (1 spin and 6 couplings per cell, supercells of some thousands of spins): 20 s on 16 vCPUs (Intel Xeon).", "Together these used 10 vCPU-hours."]}}